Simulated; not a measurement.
{"formula": "RhPTe", "space_group": "P2_13", "property": "phonon spectrum", "method": {"name": "harmonic phonons by finite displacements in r²SCAN", "program": "The DFT code for the forces and phonopy 4.13 for the interpolation, with our own scripts for the force constants and sums", "known_error": "In our tests of r²SCAN on insulators without moments, the highest optical frequency at Γ, without any longitudinal shift, was typically 1.3% from the measured one (91 crystals) and the entropy at 298 K 1.2% (62), with nine in ten within about 6 and 4%, but one soft polar mode was 30% too low."}, "notes": ["The force constants are from frozen waves at 4 distinct wavevectors, on a superlattice that is at least 12 Å across.", "The LO–TO splitting is from Born charges and ε∞ found by perturbation theory with r²SCAN.", "The optical frequencies at Γ are without the shift of the longitudinal modes.", "The sums over the modes are given whether or not the crystal survives to each temperature, and leave out anharmonicity and thermal expansion.", "An instability between the calculated wavevectors could be missed, as could a weak one to a uniform strain.", "The Debye temperature is that of a Debye spectrum with the same mean frequency, and can lie far from the usual one, which rests on the sound waves.", "The dispersion's lines are in the reciprocal axes of the conventional cell, and run from Γ up to the wave that doubles the primitive cell. A point with * is interpolated, which is least sure for the lowest branches, and can make a real mode imaginary. At ζ = 0 the longitudinal modes have their shift for that direction.", "The values leave out spin–orbit coupling."], "caution": "The crystal's structure or ground state is in some doubt; see the notes after the results.", "structure": {"cell": {"a": 6.065}, "sites": [["Rh", "4a", 0.0192, 0.0192, 0.0192], ["P", "4a", 0.6185, 0.6185, 0.6185], ["Te", "4a", 0.3796, 0.3796, 0.3796]], "relaxed_in": "r²SCAN", "starting_structure": "a calculated one from the Alexandria database"}, "values": {"has_imaginary_modes": false, "highest_frequency_cm-1": 380, "optical_frequencies_at_gamma_cm-1": [115, 123, 123, 123, 133, 133, 169, 169, 169, 190, 190, 190, 192, 205, 205, 209, 209, 209, 220, 220, 220, 304, 304, 320, 320, 320, 335, 335, 335, 347, 368, 368, 368], "highest_longitudinal_frequency_at_gamma_cm-1": 376, "frequencies_at_zone_boundary_cm-1": {"X": [81, 81, 83, 83, 141, 141, 143, 143, 147, 147, 152, 152, 176, 176, 188, 188, 204, 204, 209, 209, 214, 214, 228, 228, 306, 306, 310, 310, 328, 328, 342, 342, 361, 361, 375, 375], "M": [110, 110, 114, 114, 129, 129, 131, 131, 142, 142, 156, 156, 183, 183, 189, 189, 194, 194, 204, 204, 221, 221, 222, 222, 309, 309, 314, 314, 322, 322, 344, 344, 368, 368, 378, 378], "R": [126, 126, 126, 126, 128, 128, 128, 128, 141, 141, 141, 141, 195, 195, 195, 195, 200, 200, 200, 200, 212, 212, 212, 212, 311, 311, 311, 311, 337, 337, 337, 337, 378, 378, 378, 378]}, "dispersion_cm-1": {"(ζ, 0, 0)": {"ζ = 0": [0, 0, 0, 115, 123, 123, 124, 133, 133, 169, 169, 169, 190, 190, 191, 192, 205, 205, 209, 209, 213, 220, 220, 222, 304, 304, 320, 320, 324, 335, 335, 343, 347, 368, 368, 376], "ζ = 1/4*": [42, 45, 81, 110, 113, 130, 133, 136, 140, 158, 162, 165, 184, 186, 191, 192, 202, 206, 209, 210, 213, 218, 223, 227, 304, 306, 313, 318, 324, 333, 338, 343, 353, 364, 373, 375], "ζ = 1/2": [81, 81, 83, 83, 141, 141, 143, 143, 147, 147, 152, 152, 176, 176, 188, 188, 204, 204, 209, 209, 214, 214, 228, 228, 306, 306, 310, 310, 328, 328, 342, 342, 361, 361, 375, 375]}, "(ζ, ζ, 0)": {"ζ = 0": [0, 0, 0, 115, 123, 123, 124, 133, 133, 169, 169, 169, 190, 190, 191, 192, 205, 205, 209, 209, 213, 220, 220, 222, 304, 304, 320, 320, 324, 335, 335, 343, 347, 368, 368, 376], "ζ = 1/4*": [62, 72, 101, 114, 120, 125, 133, 136, 147, 154, 154, 158, 181, 186, 189, 193, 199, 202, 207, 211, 213, 220, 224, 227, 303, 307, 315, 318, 322, 327, 339, 344, 358, 366, 375, 376], "ζ = 1/2": [110, 110, 114, 114, 129, 129, 131, 131, 142, 142, 156, 156, 183, 183, 189, 189, 194, 194, 204, 204, 221, 221, 222, 222, 309, 309, 314, 314, 322, 322, 344, 344, 368, 368, 378, 378]}, "(ζ, ζ, ζ)": {"ζ = 0": [0, 0, 0, 115, 123, 123, 124, 133, 133, 169, 169, 169, 190, 190, 191, 192, 205, 205, 209, 209, 213, 220, 220, 222, 304, 304, 320, 320, 324, 335, 335, 343, 347, 368, 368, 376], "ζ = 1/4*": [82, 83, 114, 118, 124, 126, 135, 137, 148, 148, 151, 151, 181, 182, 188, 194, 197, 202, 207, 210, 211, 221, 224, 224, 305, 306, 316, 317, 324, 326, 340, 344, 363, 368, 377, 378], "ζ = 1/2": [126, 126, 126, 126, 128, 128, 128, 128, 141, 141, 141, 141, 195, 195, 195, 195, 200, 200, 200, 200, 212, 212, 212, 212, 311, 311, 311, 311, 337, 337, 337, 337, 378, 378, 378, 378]}}, "density_of_states": {"bin_width_cm-1": 20, "percent_of_modes": [0, 0, 1, 1, 3, 6, 10, 11, 3, 12, 14, 6, 0, 0, 0, 11, 6, 6, 10]}, "mean_frequency_cm-1": 223, "mean_frequency_by_element_cm-1": {"Rh": 190, "P": 319, "Te": 159}, "debye_temperature_of_the_mean_frequency_K": 427, "widest_gap_cm-1": 74, "branch_groups": [{"branches": 12, "range_cm-1": [0, 169], "kinetic_energy_percent": {"Te": 67, "Rh": 27}}, {"branches": 12, "range_cm-1": [175, 229], "kinetic_energy_percent": {"Rh": 65, "Te": 30}}, {"branches": 12, "range_cm-1": [303, 380], "kinetic_energy_percent": {"P": 89}}], "zero_point_energy_meV_per_atom": 41.4, "vibrational_free_energy_meV_per_atom": {"50 K": 41, "100 K": 39, "200 K": 26, "298 K": 3, "600 K": -109, "1000 K": -317}, "vibrational_entropy_J_per_K_mol_atoms": {"50 K": 1.5, "100 K": 6.9, "200 K": 18.3, "298 K": 26.8, "600 K": 43.2, "1000 K": 55.7}, "isochoric_heat_capacity_J_per_K_mol_atoms": {"50 K": 4.1, "100 K": 12.2, "200 K": 19.9, "298 K": 22.4, "600 K": 24.3, "1000 K": 24.7}, "isochoric_specific_heat_at_298_K_J_per_g_K": 0.257, "mean_on_site_force_constant_N_per_m": {"Rh": 239, "P": 193, "Te": 214}, "rms_displacement_along_one_axis_at_298_K_Å": {"Rh": 0.056, "P": 0.063, "Te": 0.058}, "rms_displacement_along_one_axis_at_0_K_Å": {"Rh": 0.031, "P": 0.043, "Te": 0.031}}, "ground_state": {"method": "r²SCAN", "program": "dft", "energy_above_hull_meV_per_atom": 27, "magnetic_order": "none"}, "notes_on_the_results": {"notes": ["The zone's boundary is listed only where a wave doubles the cell. The softest mode there has 55% of its kinetic energy on Te and 35% on Rh, and moves the atoms mostly across the wavevector. Te moves furthest.", "The remaining notes are on the crystal's structure and ground state.", "The crystal lies 27 meV per atom above another structure of this formula, one from Alexandria in space group Pbca.", "Without spin–orbit coupling, a narrow gap in r²SCAN of a compound of Sb, Te, Hg or Tl can be too wide as well as too narrow."]}, "run_times": {"this_property": ["r²SCAN single point (12 atoms, 256 k-points): 14 s on 4 vCPUs (AMD EPYC).", "r²SCAN single point, 27 runs: from 16 s (12 atoms, 256 k-points) to 2.4 min (24 atoms, 128 k-points) on 16 vCPUs, summing to 20 min.", "r²SCAN DFPT permittivity and Born charges with their ground state (12 atoms, 5×5×5 k-mesh, further k-points of its own for the field's response): 98 s on 16 vCPUs (Intel Xeon).", "phonopy, phonon spectrum and thermal properties from given force constants (12 atoms): 2 s on 4 vCPUs (AMD EPYC).", "phonopy, phonon density of states from given force constants (12 atoms): 2 s on 4 vCPUs (AMD EPYC).", "phonopy, phonon dispersion from given force constants (12 atoms): 2 s on 4 vCPUs (AMD EPYC).", "Together these used 5.7 vCPU-hours."]}}